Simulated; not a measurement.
{"formula": "MnInSnCl5", "space_group": "C2/c", "property": "refractive index and optical absorption", "method": {"name": "r²SCAN+U+rVV10 by independent particles, moved to HSE06's gap, without excitons, local fields, phonons or spin–orbit coupling", "program": "dft", "known_error": "We have no test on magnets, and in our tests on 54 other crystals with direct gaps over 1.2 eV, it missed the refractive index measured below the gap by 3% on average."}, "notes": ["In a magnet one shift for all transitions is crude, and those within an ion's own shell, which colour many such crystals, are missing.", "The onsets share the error of HSE06's gap. We have no test on such magnets, and in our tests on 44 magnetic insulators of 3d metals HSE06 missed the measured gap by 0.7 eV on average.", "Coordinates of k are in the reciprocal axes of the conventional cell.", "The remaining notes are on the crystal's structure and ground state.", "In our tests on five chlorides and bromides, the gap in r²SCAN with a U was up to 1.5 eV too narrow.", "r²SCAN+U+rVV10 can choose the wrong magnetic order, or give one to a crystal that really has none."], "values": {"refractive_index_at_long_wavelengths": 1.97, "electronic_permittivity": 3.88, "refractive_index_at_589_nm": 2.05, "refractive_index_at_589_nm_by_polarisation": {"nearly perpendicular to the ab plane": 2.02, "at 5° from a": 2.05, "along b": 2.07}, "birefringence_at_long_wavelengths": 0.048, "birefringence_at_589_nm": 0.052, "abbe_number": 17, "onset_of_direct_absorption_at_1_per_μm_eV": 4.01, "onset_above_band_gap_eV": 0.23, "onset_of_direct_absorption_at_10_per_μm_eV": 4.09, "direct_absorption_at_589_nm_per_μm": 0, "efficiency_of_an_ideal_solar_cell_0.5_μm_thick_by_direct_absorption_percent": 0.0}, "structure": {"cell": {"a": 8.862, "b": 12.23, "c": 9.625, "beta": 112.7}, "sites": [["Mn", "4e", 0, 0.3196, 0.25], ["In", "4e", 0, 0.6528, 0.25], ["Sn", "4a", 0, 0, 0], ["Cl", "4e", 0, 0.8922, 0.25], ["Cl", "8f", 0.131, 0.2089, 0.1274], ["Cl", "8f", 0.178, 0.4252, 0.4558]], "relaxed_in": "r²SCAN+U+rVV10 (U = 1.7 eV on Mn)", "starting_structure": "a calculated one from the Alexandria database"}, "ground_state": {"method": "r²SCAN+U+rVV10", "program": "dft", "energy_above_hull_meV_per_atom": 107, "magnetic_order": "antiferromagnetic"}, "notes_on_the_results": {"notes": ["Every transition is moved up by 0.62 eV, which makes the least direct gap 4.01 eV, as in HSE06. The band gap in HSE06 is 3.78 eV, and without phonons nothing is absorbed between the two.", "The transition across r²SCAN+U+rVV10's least direct gap, at a point near k = (0.34, 0.48, −0.21), is weak: its Kane energy 2|p|²/m is 0.37 eV, as a mean over polarisations. The first transition at that point whose mean Kane energy is 1 eV or more lies 0.64 eV higher. But absorption is strong just above that gap, so the transition across the least direct gap doesn't describe the edge.", "The polarisations' onsets lie close together: their spread, from where one reaches 1 per μm to where all do, is 0.01 eV.", "Up to 11 eV, the mean ε₂, smoothed by 0.1 eV, has peaks of 4.3 at 4.8 eV, 4.4 at 5.2 eV and 6.3 at 6.5 eV."]}, "run_times": {"this_property": ["HSE06 single point with band energies (16 atoms, 18 k-points, bands at 6 k-points, spin-polarised): 2.4 min on 16 vCPUs (Intel Xeon).", "r²SCAN+U+rVV10 single point with independent-particle optics (16 atoms, 84 k-points, 172 bands, k·p interpolation between the k-points, spin-polarised): 2.5 min on 16 vCPUs (Intel Xeon).", "r²SCAN+U+rVV10 single point with independent-particle optics (16 atoms, 84 k-points, 1 k-point for the optics, 46 empty bands, spin-polarised): 2.1 min on 16 vCPUs (Intel Xeon).", "Together these used 1.9 vCPU-hours."]}}